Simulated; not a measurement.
{"formula": "ThV2O7·2H2O", "space_group": "P-1", "property": "dielectric response", "method": {"name": "r²SCAN perturbation theory, at 0 K", "program": "dft", "known_error": "In our tests against measurements, in r²SCAN, electronic permittivities under 5, in transition metals' compounds, were typically 10% off (4 crystals), and static ones under 20 were 4% off (85, mostly measured at room temperature), but no tested crystal was molecular or hydrogen-bonded."}, "notes": ["Harmonic stretches of bonds to H lie several per cent above the real ones.", "Any group that turns in the real crystal, and would add to the static permittivity, is held here in one orientation.", "The indices and the reflectance, at normal incidence, hold well below the gap and above the vibrations, and the polarisability is by Clausius and Mossotti's relation. A single permittivity is a mean over directions, and the single index and the reflectance follow from the mean electronic permittivity. The principal indices are listed lowest first, and the birefringence is their spread.", "Tensors have x along a and y in the plane of a and b, and a Born tensor is that of the atom at its site's listed position, with a row for each direction of the field. An element's sites are numbered in the structure's order.", "The listed frequencies are harmonic, at Γ and transverse, with each degenerate set given once. Stability away from Γ wasn't calculated.", "The values leave out spin–orbit coupling.", "The remaining notes are on the crystal's structure and ground state.", "In our tests on thirteen oxides of pentavalent V, the gap in r²SCAN was from 13% narrower than the measured one to 30% wider, and more often wider."], "structure": {"cell": {"a": 7.037, "b": 7.413, "c": 7.7, "alpha": 77.89, "beta": 74.78, "gamma": 85.45}, "sites": [["Th", "2i", 0.1451, 0.2551, 0.4153], ["V", "2i", 0.2277, 0.7926, 0.2071], ["V", "2i", 0.2925, 0.8371, 0.756], ["O", "2i", 0.1107, 0.5964, 0.3394], ["O", "2i", 0.1206, 0.9524, 0.3399], ["O", "2i", 0.1561, 0.702, 0.6846], ["O", "2i", 0.1681, 0.8438, 0.9912], ["O", "2i", 0.2013, 0.3169, 0.0656], ["O", "2i", 0.2936, 0.0445, 0.6225], ["O", "2i", 0.3135, 0.3964, 0.5915], ["O", "2i", 0.4664, 0.7733, 0.1785], ["O", "2i", 0.4773, 0.2515, 0.2587], ["H", "2i", 0.0972, 0.2866, 0.0164], ["H", "2i", 0.2694, 0.5141, 0.6314], ["H", "2i", 0.327, 0.284, 0.9854], ["H", "2i", 0.401, 0.3294, 0.6648]], "relaxed_in": "r²SCAN", "starting_structure": "a measured one from the Crystallography Open Database"}, "values": {"static_permittivity": 11.1, "electronic_permittivity": 3.63, "ionic_permittivity": 7.47, "refractive_index": 1.91, "principal_refractive_indices": [1.847, 1.922, 1.947], "birefringence": 0.1, "reflectance_below_the_gap": 0.097, "electronic_polarisability_Å3_per_formula_unit": 21.1, "static_permittivity_tensor": [[11.8, 0.1, -0.5], [0.1, 10.6, -0.2], [-0.5, -0.2, 11.0]], "electronic_permittivity_tensor": [[3.69, -0.05, -0.02], [-0.05, 3.42, 0.01], [-0.02, 0.01, 3.79]], "born_charges_e": [{"site": "Th", "mean": 6.46, "tensor": [[7.2, -0.16, -0.38], [-0.32, 6.23, 0.15], [0.49, -0.19, 5.96]]}, {"site": "V1", "mean": 3.95, "tensor": [[3.38, -0.02, -0.35], [0.1, 3.3, 0.18], [0.12, 0.02, 5.17]]}, {"site": "V2", "mean": 4.09, "tensor": [[4.25, 0.07, 0.69], [0.14, 3.3, -0.28], [-0.41, 0.14, 4.71]]}, {"site": "O1", "mean": -2.29, "tensor": [[-1.28, -0.46, 0.77], [-0.46, -3.42, 0.95], [0.8, 1.19, -2.17]]}, {"site": "O2", "mean": -2.18, "tensor": [[-1.21, 0.12, 0.56], [0.32, -3.15, -1.25], [0.47, -1.34, -2.18]]}, {"site": "O3", "mean": -2.2, "tensor": [[-3.36, -1.08, -0.96], [-0.84, -2.01, -0.62], [-0.88, -0.6, -1.23]]}, {"site": "O4", "mean": -2.28, "tensor": [[-0.95, -0.08, -0.59], [0, -0.51, -0.28], [-0.71, -0.5, -5.37]]}, {"site": "O5", "mean": -1.19, "tensor": [[-1.31, 0.15, 0.29], [0.07, -0.82, 0.08], [0.12, -0.04, -1.44]]}, {"site": "O6", "mean": -1.89, "tensor": [[-1.1, 0.6, -0.63], [0.69, -2.4, 1.46], [-0.68, 1.6, -2.17]]}, {"site": "O7", "mean": -1.5, "tensor": [[-1.5, 0.01, -0.47], [-0.09, -1.9, -0.32], [-0.32, -0.15, -1.11]]}, {"site": "O8", "mean": -1.51, "tensor": [[-2.95, 0.46, 0.24], [0.24, -0.59, -0.03], [0.36, -0.05, -0.98]]}, {"site": "O9", "mean": -2.09, "tensor": [[-4.17, 1.08, 0.91], [0.84, -0.94, -0.14], [0.93, -0.25, -1.14]]}, {"site": "H1", "mean": 0.47, "tensor": [[0.72, 0.12, -0.06], [0.05, 0.39, -0.07], [0.06, -0.03, 0.3]]}, {"site": "H2", "mean": 0.76, "tensor": [[0.27, -0.08, -0.06], [-0.43, 1.64, 0.26], [-0.16, 0.3, 0.38]]}, {"site": "H3", "mean": 0.7, "tensor": [[0.97, -0.34, -0.52], [-0.18, 0.42, 0.08], [-0.44, 0.16, 0.71]]}, {"site": "H4", "mean": 0.69, "tensor": [[1.04, -0.4, 0.55], [-0.13, 0.46, -0.17], [0.25, -0.26, 0.56]]}], "infrared_active_frequencies_cm-1": [76, 85, 113, 121, 131, 145, 151, 171, 178, 187, 207, 236, 240, 259, 265, 281, 296, 315, 331, 343, 359, 363, 379, 411, 423, 459, 544, 595, 621, 708, 726, 742, 751, 760, 830, 848, 909, 942, 957, 1616, 1638, 3254, 3363, 3419, 3700], "permittivity_that_each_adds": [0.17, 0.16, 0.12, 0.88, 0.99, 0.29, 0.87, 0.28, 0.26, 0.29, 0.52, 0.22, 0.08, 0.02, 0.01, 0.03, 0.18, 0.01, 0.0, 0.13, 0.1, 0.0, 0.03, 0.06, 0.04, 0.11, 0.02, 0.13, 0.11, 0.08, 0.02, 0.48, 0.28, 0.05, 0.19, 0.0, 0.07, 0.05, 0.08, 0.01, 0.0, 0.02, 0.01, 0.02, 0.0], "other_optical_frequencies_cm-1": [64, 72, 76, 88, 100, 102, 127, 133, 143, 153, 173, 178, 197, 210, 238, 245, 268, 276, 304, 312, 322, 334, 340, 353, 370, 374, 403, 439, 483, 562, 615, 660, 698, 722, 741, 752, 789, 833, 867, 873, 951, 957, 1615, 1638, 3254, 3363, 3416, 3699], "highest_polar_longitudinal_frequency_cm-1": 3707}, "ground_state": {"method": "r²SCAN", "program": "dft", "energy_above_hull_meV_per_atom": 0, "magnetic_order": "none"}, "notes_on_the_results": {"notes": ["Of the 7.47 that the ions add to the mean permittivity, 0.99 comes from the vibration at 131 cm⁻¹ (kinetic energy 51% O, 24% V and 24% Th), 0.88 from that at 121 cm⁻¹ (40% Th, 39% O and 18% V) and 0.87 from that at 151 cm⁻¹ (53% O, 32% Th and 13% V). The lowest vibration that adds 0.1 or more is at 76 cm⁻¹ (91% O), and adds 0.17. The polar vibrations' mean frequency, weighted by what each adds and taken over inverse squares, is 163 cm⁻¹.", "The lowest optical vibration's kinetic energy is 46% Th, 42% O and 10% V, and the highest one's 94% H.", "The structure's symmetry forbids piezoelectricity."]}, "run_times": {"this_property": ["r²SCAN DFPT Γ-point phonons, permittivity and Born charges with their ground state (32 atoms, 36 k-points, further k-points of its own for the field's response): 2.5 min on 16 vCPUs (Intel Xeon)."]}}